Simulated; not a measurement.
{"formula": "Tl3PaF8", "space_group": "Pm-3m", "property": "refractive index and optical absorption", "method": {"name": "r²SCAN by independent particles, moved to HSE06's gap, without excitons, local fields, phonons or spin–orbit coupling", "program": "our DFT code", "known_error": "In our tests on 54 crystals with direct gaps over 1.2 eV, it missed the refractive index measured below the gap by 3% on average, while Abbe numbers were about a quarter too high, and absorption near the edge was often only half the measured."}, "notes": ["If p, d or f levels of Tl and Pa form a band edge, spin–orbit coupling mixes them, which can brighten a weak or forbidden transition, though not one that parity forbids. r²SCAN misplaces the f levels of Pa, so the transitions from or to them are unreliable.", "The onsets share the error of HSE06's gap. In our three tests on gaps that end in an empty f level, HSE06 without spin–orbit coupling lay 0 to 1.1 eV above the measured optical gap.", "In our tests on five halides of Tl or Pb, HSE06's gap with the coupling was 0.4 to 1.0 eV narrower than the measured one.", "The remaining notes are on the crystal's structure and ground state.", "Few compounds of Pa have been made, so a missing competing phase is likelier than usual.", "Where empty 5f levels set the gap, that in r²SCAN can be far narrower than a hybrid functional's, and we haven't tested it against measurement.", "With spin–orbit coupling a gap in r²SCAN is usually too narrow, so it needn't be nearer the real one than the gap without."], "caution": "Some of these results are doubtful; see the notes after them.", "values": {"refractive_index_at_long_wavelengths": 1.77, "electronic_permittivity": 3.13, "refractive_index_at_589_nm": 1.81, "abbe_number": 26, "onset_of_direct_absorption_at_1_per_μm_eV": 4.48, "onset_above_band_gap_eV": 0.07, "onset_of_direct_absorption_at_10_per_μm_eV": 4.55, "direct_absorption_at_589_nm_per_μm": 0, "efficiency_of_an_ideal_solar_cell_0.5_μm_thick_by_direct_absorption_percent": 0.0}, "structure": {"cell": {"a": 6.142}, "sites": [["Tl", "3c", 0, 0.5, 0.5], ["Pa", "1a", 0, 0, 0], ["F", "8g", 0.2085, 0.2085, 0.2085]], "relaxed_in": "r²SCAN", "starting_structure": "a calculated one from the Alexandria database"}, "ground_state": {"method": "r²SCAN", "program": "our DFT code", "energy_above_hull_meV_per_atom": 7, "magnetic_order": "none"}, "repeats": [{"of": "an absorption spectrum", "report": ["Optical spectrum by independent particles, in VASP with r²SCAN, on the structure that r²SCAN relaxed in our DFT code, without excitons, local fields, phonons or spin–orbit coupling. It takes from our DFT code what the highest bands add to ε₁. VASP's own direct gap at our DFT code's k-point is 3.62 eV, against 3.60 in our DFT code. VASP's spectrum is moved to the first run's gaps in HSE06, which weren't repeated here.", "It gives: Kane energy of the transition across the least direct gap, 1.01 eV; photon energy at which absorption reaches 1 per μm, 4.50 eV; height of the onset of absorption above the band gap, 0.08 eV; absorption coefficient at 589 nm, 0.00 per μm; spread of the onset of absorption between polarisations, 0.00 eV; refractive index at 589 nm, 1.82; birefringence at 589 nm, 0.000; electronic permittivity by independent particles, 3.16; Abbe number, 26.1; long-wave birefringence by independent particles, 0.000; limiting solar efficiency of a film 500 nm thick, 0.0%."]}], "notes_on_the_results": {"notes": ["Every transition is moved up by 0.82 eV, which makes the least direct gap 4.42 eV, as in HSE06. That is also its band gap.", "The transition across r²SCAN's least direct gap, at R, is weak: its Kane energy 2|p|²/m is 0.98 eV, as a mean over polarisations. That is summed over the 3 transitions within about 0.03 eV of the lowest. The first transition at that point whose mean Kane energy is 1 eV or more lies 0.14 eV higher.", "Up to 11 eV, the mean ε₂, smoothed by 0.1 eV, has 5 peaks, of which the lowest in energy and the most prominent are 3.0 at 4.7 eV, 2.9 at 6.3 eV, 4.6 at 7.3 eV and 4.2 at 9.5 eV.", "Spin–orbit coupling, which is left out, narrows the least direct gap by 0.17 eV, and may move the onsets by as much."]}, "run_times": {"this_property": ["Our DFT code, HSE06 single point with band energies (12 atoms, 3×3×3 k-mesh, bands at 3 k-points): 32 s on 16 vCPUs (AMD EPYC).", "Our DFT code, r²SCAN single point with independent-particle optics (12 atoms, 5×5×5 k-mesh, 112 bands, k·p interpolation between the k-points): 23 s on 4 vCPUs (Intel Xeon).", "Our DFT code, r²SCAN single point with independent-particle optics (12 atoms, 5×5×5 k-mesh, 1 k-point for the optics, 37 empty bands): 9 s on 4 vCPUs (Intel Xeon).", "Together these used 11 vCPU-minutes."]}}